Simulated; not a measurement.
{"formula": "RuAsSe", "space_group": "P2_1", "property": "spontaneous polarisation and its reversal", "method": {"name": "r²SCAN, with a search for a non-polar structure from which the Berry phase could be followed, at 0 K", "program": "The DFT code, with our own scripts for that search", "known_error": "In our tests on eight crystals a second program repeated the reference's energy within about 4 meV per atom, but those references all had sound paths to their crystals, and lay less than 200 meV per atom above them."}, "notes": ["The reference was relaxed with its symmetry held, and is given with its own axes, origin and order of sites.", "The search went on to far references, which take a large shear, or a shift of over 1.2 Å for some atom or 0.56 Å as a root mean square.", "Of six far references that were found, DFT was given only the two that a learned potential, PET-OMat, chose after relaxing each itself. No value here is the potential's.", "References were sought only in the crystal's primitive cell. An antipolar order that needs a larger cell wasn't tried, and could lie far lower, even below the crystal."], "caution": "Some of these results are doubtful; see the notes after them.", "values": {"spontaneous_polarisation_μC_per_cm2": null, "switching_barrier_upper_bound_meV_per_atom": null, "polar_well_depth_upper_bound_meV_per_atom": null, "ideal_switching_field_upper_bound_MV_per_cm": null, "reference_energy_above_the_crystal_meV_per_atom": 414, "reference_structure": {"space_group": "P-1", "cell": {"a": 6.221, "b": 6.259, "c": 6.965, "alpha": 115.01, "beta": 92.86, "gamma": 95.4}, "sites": [["Ru", "2i", 0.1565, 0.2391, 0.3164], ["Ru", "2i", 0.3482, 0.2647, 0.7031], ["As", "1a", 0, 0, 0], ["As", "1b", 0, 0, 0.5], ["As", "2i", 0.4955, 0.1003, 0.3505], ["Se", "2i", 0.2212, 0.6021, 0.6603], ["Se", "2i", 0.2908, 0.4799, 0.1128]]}}, "structure": {"cell": {"a": 6.12, "b": 6.09, "c": 6.201, "beta": 112.98}, "sites": [["Ru", "2a", 0.2243, 0, 0.4571], ["Ru", "2a", 0.2247, 0.4985, 0.9591], ["As", "2a", 0.1553, 0.1397, 0.0737], ["As", "2a", 0.3501, 0.6332, 0.3758], ["Se", "2a", 0.1603, 0.3748, 0.5672], ["Se", "2a", 0.3461, 0.8808, 0.8799]], "relaxed_in": "r²SCAN", "starting_structure": "a calculated one from the Open Quantum Materials Database"}, "ground_state": {"method": "r²SCAN", "program": "dft", "energy_above_hull_meV_per_atom": 33, "magnetic_order": "none"}, "notes_on_the_results": {"notes": ["No polarisation or barrier is given. The reference is a non-polar structure halfway to the reversed crystal, but it has no gap, or one under 0.15 eV, in r²SCAN (whose gaps are usually too narrow). Each atom is taken straight to a nearby place of its kind in the reversed copy, so routes on which a group turns far, and most on which layers slide, aren't tried.", "The reference lies so high that it says little of how firmly the crystal is polar, and no depth is given for the polar well.", "A far one, in space group P2_1/m, lies 452 meV per atom above the crystal. It gives no polarisation, since it has no gap, or one under 0.15 eV, in r²SCAN (whose gaps are usually too narrow).", "A far one, in space group P-1, lies 505 meV per atom above the crystal. It gives no polarisation, since it has no gap, or one under 0.15 eV, in r²SCAN (whose gaps are usually too narrow).", "The remaining notes are on the crystal's structure and ground state.", "The crystal lies 33 meV per atom above another structure of this formula, one from our own calculations in space group P2_1/c.", "At its size, the gap in r²SCAN is typically 20 to 40% too narrow, by our tests, and can be under half the real one."]}, "run_times": {"this_property": ["r²SCAN relaxation, 6 runs (12 atoms): from 21 s (48 k-points, 16 steps) to 33 s (180 k-points, 6 steps) on 16 vCPUs, summing to 2.6 min.", "r²SCAN relaxation (12 atoms, 48 k-points, 14 steps): 47 s on 4 vCPUs (AMD EPYC).", "r²SCAN single point, 3 runs (12 atoms): from 14 s to 31 s (both of those: 432 k-points) on 16 vCPUs (AMD EPYC), summing to 62 s.", "The learned potential PET-OMat, screening of polarisation-switching paths (12 atoms, 6 paths): 32 s on 4 vCPUs (AMD EPYC).", "Together these used 64 vCPU-minutes."]}}